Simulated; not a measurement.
{"formula": "Eu5O4(SeO3)2Cl3", "space_group": "C2/m", "property": "Mössbauer parameters", "of": {"nucleus": "151Eu"}, "method": {"name": "r²SCAN", "program": "dft", "known_error": "In our tests its isomer shifts missed 26 measured ones by 1.3 mm/s on average, of a range of 14."}, "notes": ["The parameters are for atoms at rest. Velocities are for the γ ray of 21.54 keV. The coupling is eQVzz, for the ground level's tabulated quadrupole moment Q of +903 mb (Stone, IAEA, INDC(NDS)-0833, 2021). A site's number counts its element's sites in the structure's order.", "The isomer shift is against EuF₃, from the density at the nucleus by a straight line that is fitted to the measured shifts of 26 sites. It spreads the shifts of Eu(II) about half as widely again as they are measured. For Eu(III) it has held only in oxides and a fluoride. Beside Cl and Br, r²SCAN left that ion partly divalent, and its shift 4 mm/s too low. We haven't compared this nucleus's calculated couplings with measured ones.", "Spin–orbit coupling is left out, which can move the gradients at and beside Eu. In our tests it moved some heavy elements' by next to nothing, and Bi's in Bi₂Se₃ by over half.", "The gradients are those of the magnetic state, whose order, uneven filling of the orbitals or slight distortion can give a site a gradient or an asymmetry that the structure's symmetry forbids.", "The line was fitted to shifts from −13.6 to +0.8 mm/s, so one outside that range may be further off.", "The remaining notes are on the crystal's structure and ground state.", "r²SCAN puts Eu's filled 4f levels too high, which narrows the gap of a compound of divalent Eu or closes it, and its volume can be 5% too small. It also binds trivalent Eu too weakly, by about 0.6 eV for each Eu atom beyond its usual error, in our test against measurement.", "Beside the open 4f shell of trivalent Ce, Eu or Yb, the gap in r²SCAN usually opens at the 4f levels, and was 4 to 8 times too narrow in our tests on five oxides.", "r²SCAN can choose the wrong magnetic order, or give one to a crystal that really has none."], "caution": "The crystal's structure or ground state is in some doubt; see the notes after the results.", "values": {"sites": {"Eu1": {"isomer_shift_mm_per_s": 0.9, "quadrupole_coupling_mm_per_s": null}, "Eu2": {"isomer_shift_mm_per_s": 1.1, "quadrupole_coupling_mm_per_s": null}, "Eu3": {"isomer_shift_mm_per_s": 0.1, "quadrupole_coupling_mm_per_s": null}}, "mean_isomer_shift_mm_per_s": 0.6}, "structure": {"cell": {"a": 12.551, "b": 5.446, "c": 9.918, "beta": 89.44}, "sites": [["Eu", "2a", 0, 0, 0], ["Eu", "4i", 0.291, 0, 0.8907], ["Eu", "4i", 0.3952, 0, 0.2414], ["Se", "4i", 0.0869, 0, 0.3119], ["Cl", "2d", 0, 0.5, 0.5], ["Cl", "4i", 0.1678, 0, 0.6442], ["O", "4i", 0.216, 0, 0.2699], ["O", "8j", 0.0501, 0.2387, 0.206], ["O", "8j", 0.1457, 0.2532, 0.9413]], "relaxed_in": "r²SCAN", "starting_structure": "a guess, made by putting other elements into another crystal's structure, and relaxing or resizing it with learned potentials"}, "ground_state": {"method": "r²SCAN", "program": "dft", "energy_above_hull_meV_per_atom": 0, "magnetic_order": "ferromagnetic", "kind_of_order_is_decided_in_this_method": false}, "notes_on_the_results": {"notes": ["At Eu1 the calculation gives a quadrupole coupling eQVzz of −15.79 mm/s, from Vzz = −12.6 at 36° to its shortest bond (to O) and η = 0.01, with Vzz in 10²¹ V/m².", "At Eu2 the calculation gives a quadrupole coupling eQVzz of −12.72 mm/s, from Vzz = −10.1 at 55° to its shortest bond (to O) and η = 0.37, with Vzz in 10²¹ V/m².", "At Eu3 the calculation gives a quadrupole coupling eQVzz of −21.36 mm/s, from Vzz = −17.0 at 22° to its shortest bond (to O) and η = 0.18, with Vzz in 10²¹ V/m².", "No quadrupole coupling is given as a value, since the f shell isn't half full, and this calculation can't be relied on for which of its orbitals are filled.", "No hyperfine field is given, since in our tests at Eu and Gd its contact part was 3 to 8 times the whole measured field.", "The remaining notes are on the crystal's structure and ground state.", "One compound that might be among its lowest competing phases, Eu₂O₂(SeO₃) (structure by analogy, space group Aem2, with 32 atoms in its primitive cell), went uncalculated, so the energy above the hull may be too low.", "Its Eu has a moment of about 6 μB, which marks it as trivalent, or nearly so. The real trivalent ion has no moment in its ground state, since its orbital moment, which is left out here, cancels its spin. r²SCAN also puts its one empty majority-spin 4f level at or just above the Fermi level, which closes any real gap or makes it far too narrow.", "The magnetic order is undecided, since the lowest states are too close to rank with confidence."]}, "run_times": {"this_property": ["r²SCAN single point with electric field gradients, 2 runs (20 atoms, spin-polarised): 2.2 min (288 k-points) and 4.6 min (576 k-points) on 16 vCPUs (AMD EPYC)."]}}